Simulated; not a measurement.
{"material": "amorphous Dy₀.₆Al₀.₄O₁.₅ on InP", "family": "amorphous insulators on silicon, germanium and other cubic channels", "design": {"channel": "InP", "host": "Dy", "guest": "Al", "share": 0.4, "nitrogen": 0}, "what": "one periodic stack of amorphous Dy₀.₆Al₀.₄O₁.₅ and InP(001), with two interfaces", "formula": "Al24Dy36In48O102P40", "method": "A stack is periodic, with two abrupt interfaces on InP(001), and has no native oxide, interlayer, hydrogen or fixed charge. Both of the channel's faces end in In. The insulator has just enough extra anions to take the electrons of the faces' cut bonds. The insulator was melted and quenched between the faces by the learned potential PET-MAD, with every mass set to 25 u, under restraints that keep the channel whole, its back bonds free of anions, the anions apart and the film unpolarised. Then r²SCAN relaxed it for up to about eight steps at one k-point, with the channel's inner planes held, and lined up the two sides by the potentials at their atoms. The insulator's edges are medians over 6 cells of the glass alone, which PET-MAD quenched and r²SCAN relaxed. They are from PBE0 with 1/ε∞ of exact exchange, in one snapshot of PET-MAD's zero-point and 300 K vibrations. The channel's edges are HSE06's at r²SCAN's lattice, with the valence edge raised as spin–orbit coupling raises r²SCAN's. The code is our DFT code, but for the channel's lattice and spin–orbit shift and the glass's ε∞, which are VASP's.", "check_against_measurements": {"summary": "This method failed its check, against internal photoemission from one group on 12 channels and photoemission from seven groups on silicon. Between channels, a change in the insulator's conduction edge over the channel's valence edge was 0.68 eV off (root mean square), where 0.5 was allowed and predicting no change gives 0.70. A change of insulator was 0.69 eV off for electrons, against 0.64, and 0.87 for holes, against 0.92. Without silica, both were about twice as far off as predicting no change. Against internal photoemission, the conduction edges of insulators other than silica lay 0.5 eV too low on silicon, on average, and 0.5 eV too high on germanium. Barriers for holes were 0.7 eV too high on average, and Al₂O₃'s and HfO₂'s on silicon 0.9 to 2.3 eV too high. Nine of the alloy channels weren't compared, SiGe among them. The channel's gap, which the barrier for electrons subtracts, is unchecked, as are the density, the permittivity and the bonds.", "properties": {}}, "known_limit": "Where our DFT code holds a lanthanide's 4f shell in the core, it uses pslibrary's PAW files with an added f projector. That projector was set by agreement with VASP, so a repeat in VASP isn't wholly independent.", "caveats": ["The potential feels no long-range field, and it sets where the ions near the interface end up, and so the interface's dipole. Melting eight pairs again in r²SCAN moved their mean barriers by up to 0.7 eV, and the standard errors leave that out.", "A stack has a gap if r²SCAN gives it over 0.3 eV at its one k-point. The others are averaged in, and the mean is unsound if they are the majority.", "The learned potential treated Dy as Y. DFT has Dy with its 4f shell in the core, so the edges leave out any 4f levels.", "By our own rule, a cell is partly crystallised if its cations' strongest Bragg peak is over half a perfect crystal's. Glassy ones have 0.15 to 0.4 of it, and some lie between.", "The hybrid's gaps of these glasses can miss those of real films by about 2 eV either way. Silica's is 9.9 eV against a measured 8.9 (Afanas'ev and Stesmans, 2000)."], "this_stack": {"electron_barrier_ev": 2.359, "hole_barrier_ev": 2.572, "r2scan_gap_at_one_k_point_ev": 1.723}, "mean_of_all_stacks": {"electron_barrier_ev": 2.722, "hole_barrier_ev": 2.208, "percent_with_a_gap": 100.0}, "partly_crystallised": false, "strongest_bragg_peak_of_the_cations": 0.171, "mean_atom_of_the_channel_faces": {"bonds_to_insulator_anions": 2.312, "bonds_to_insulator_cations": 0.188, "bonds_along_the_face": 0.0, "share_with_under_four_bonds": 0.0}, "largest_force_left_ev_angstrom": 0.059, "quench_ps": 13.8, "structure_from_learned_potential": {"lattice_angstrom": [[11.81, 0.0, 0.0], [0.0, 11.81, 0.0], [0.0, 0.0, 32.991]], "sites_fractional": [["In", 0.9984, 0.0084, 0.4492], ["In", 0.2464, 0.2623, 0.4405], ["In", 0.9655, 0.4893, 0.4476], ["In", 0.2747, 0.7771, 0.4506], ["In", 0.4807, 0.0232, 0.4584], ["In", 0.719, 0.2405, 0.4583], ["In", 0.5425, 0.5363, 0.4534], ["In", 0.7578, 0.7645, 0.4368], ["P", 0.115, 0.3916, 0.4037], ["P", 0.3809, 0.1342, 0.4015], ["P", 0.1292, 0.8794, 0.4048], ["P", 0.3844, 0.6311, 0.4083], ["P", 0.6265, 0.381, 0.4055], ["P", 0.8635, 0.1319, 0.4086], ["P", 0.6098, 0.8884, 0.406], ["P", 0.8766, 0.6248, 0.3972], ["In", 0.9954, 0.2489, 0.3603], ["In", 0.2534, 0.0035, 0.3589], ["In", 0.0079, 0.7552, 0.358], ["In", 0.2549, 0.5092, 0.3598], ["In", 0.5061, 0.2575, 0.358], ["In", 0.7475, 0.0018, 0.3605], ["In", 0.503, 0.7548, 0.3588], ["In", 0.7482, 0.4969, 0.3568], ["P", 0.125, 0.125, 0.3132], ["P", 0.375, 0.375, 0.3132], ["P", 0.125, 0.625, 0.3132], ["P", 0.375, 0.875, 0.3132], ["P", 0.625, 0.125, 0.3132], ["P", 0.875, 0.375, 0.3132], ["P", 0.625, 0.625, 0.3132], ["P", 0.875, 0.875, 0.3132], ["In", 0.0, 0.0, 0.2685], ["In", 0.25, 0.25, 0.2685], ["In", 0.0, 0.5, 0.2685], ["In", 0.25, 0.75, 0.2685], ["In", 0.5, 0.0, 0.2685], ["In", 0.75, 0.25, 0.2685], ["In", 0.5, 0.5, 0.2685], ["In", 0.75, 0.75, 0.2685], ["P", 0.125, 0.375, 0.2237], ["P", 0.375, 0.125, 0.2237], ["P", 0.125, 0.875, 0.2237], ["P", 0.375, 0.625, 0.2237], ["P", 0.625, 0.375, 0.2237], ["P", 0.875, 0.125, 0.2237], ["P", 0.625, 0.875, 0.2237], ["P", 0.875, 0.625, 0.2237], ["In", 0.0, 0.25, 0.179], ["In", 0.25, 0.0, 0.179], ["In", 0.0, 0.75, 0.179], ["In", 0.25, 0.5, 0.179], ["In", 0.5, 0.25, 0.179], ["In", 0.75, 0.0, 0.179], ["In", 0.5, 0.75, 0.179], ["In", 0.75, 0.5, 0.179], ["P", 0.125, 0.125, 0.1342], ["P", 0.375, 0.375, 0.1342], ["P", 0.125, 0.625, 0.1342], ["P", 0.375, 0.875, 0.1342], ["P", 0.625, 0.125, 0.1342], ["P", 0.875, 0.375, 0.1342], ["P", 0.625, 0.625, 0.1342], ["P", 0.875, 0.875, 0.1342], ["In", 0.0019, 0.9976, 0.0887], ["In", 0.2521, 0.2494, 0.0907], ["In", 0.0015, 0.5026, 0.0906], ["In", 0.2416, 0.7579, 0.0907], ["In", 0.4986, 0.0037, 0.0883], ["In", 0.7439, 0.2577, 0.0893], ["In", 0.5033, 0.5024, 0.0891], ["In", 0.7505, 0.7514, 0.0874], ["P", 0.1422, 0.3903, 0.0478], ["P", 0.36, 0.1199, 0.0444], ["P", 0.1263, 0.8763, 0.0406], ["P", 0.3725, 0.6343, 0.0483], ["P", 0.6319, 0.3896, 0.0401], ["P", 0.8831, 0.1387, 0.0481], ["P", 0.6314, 0.8839, 0.0417], ["P", 0.8899, 0.6307, 0.043], ["In", 0.019, 0.2616, 0.0076], ["In", 0.2308, 0.0075, 0.9885], ["In", 0.034, 0.7285, 0.9939], ["In", 0.2555, 0.5173, 0.0002], ["In", 0.4904, 0.2501, 0.008], ["In", 0.749, 0.033, 0.0024], ["In", 0.4605, 0.7878, 0.0074], ["In", 0.8022, 0.4865, 0.9971], ["O", 0.9656, 0.3435, 0.6982], ["Dy", 0.5966, 0.6344, 0.769], ["O", 0.0468, 0.9637, 0.511], ["O", 0.417, 0.8263, 0.6671], ["Al", 0.7185, 0.1091, 0.8005], ["Al", 0.2569, 0.1337, 0.7988], ["O", 0.7777, 0.3502, 0.7517], ["O", 0.2404, 0.017, 0.6765], ["Al", 0.0775, 0.2521, 0.6841], ["Dy", 0.4009, 0.1472, 0.5784], ["O", 0.1173, 0.6696, 0.6031], ["O", 0.9328, 0.2442, 0.9015], ["O", 0.8648, 0.1414, 0.8032], ["O", 0.4544, 0.3702, 0.8517], ["Dy", 0.1024, 0.8441, 0.6285], ["O", 0.3098, 0.2622, 0.6236], ["O", 0.5747, 0.4324, 0.7604], ["Dy", 0.651, 0.3225, 0.5645], ["O", 0.1405, 0.1708, 0.9764], ["O", 0.6877, 0.6291, 0.472], ["O", 0.9545, 0.0076, 0.8821], ["O", 0.4389, 0.059, 0.6364], ["Dy", 0.678, 0.64, 0.6402], ["Al", 0.2666, 0.9819, 0.8671], ["Dy", 0.6547, 0.1274, 0.6362], ["O", 0.1099, 0.1502, 0.7989], ["Dy", 0.8189, 0.8536, 0.6933], ["O", 0.2039, 0.3142, 0.702], ["Dy", 0.1468, 0.2836, 0.586], ["O", 0.3311, 0.4207, 0.7622], ["O", 0.693, 0.9796, 0.6769], ["Al", 0.2983, 0.4391, 0.7078], ["O", 0.6893, 0.2577, 0.9102], ["Dy", 0.7376, 0.4266, 0.8974], ["Dy", 0.1537, 0.359, 0.7833], ["O", 0.1394, 0.611, 0.9657], ["Dy", 0.332, 0.694, 0.6269], ["O", 0.8987, 0.8358, 0.759], ["O", 0.7477, 0.4833, 0.67], ["O", 0.3657, 0.6418, 0.8884], ["O", 0.3677, 0.5545, 0.5773], ["O", 0.1672, 0.9281, 0.7505], ["O", 0.6829, 0.786, 0.8001], ["Dy", 0.3489, 0.9048, 0.7684], ["O", 0.3897, 0.9238, 0.9756], ["Dy", 0.2214, 0.0389, 0.5073], ["O", 0.6386, 0.5234, 0.5687], ["O", 0.895, 0.8457, 0.4633], ["O", 0.71, 0.825, 0.8934], ["O", 0.5676, 0.5241, 0.9005], ["O", 0.3395, 0.8757, 0.8918], ["O", 0.6305, 0.1557, 0.9866], ["O", 0.1419, 0.3627, 0.9106], ["Dy", 0.8832, 0.4969, 0.7291], ["O", 0.942, 0.7921, 0.9442], ["O", 0.3527, 0.4956, 0.9469], ["Al", 0.5854, 0.1791, 0.9356], ["O", 0.2753, 0.8724, 0.6079], ["O", 0.1624, 0.4403, 0.5476], ["Dy", 0.7894, 0.1001, 0.8931], ["Al", 0.8316, 0.8449, 0.5828], ["O", 0.2869, 0.2607, 0.8243], ["O", 0.5872, 0.3167, 0.6281], ["O", 0.01, 0.9087, 0.6864], ["O", 0.7032, 0.0071, 0.8379], ["O", 0.6043, 0.0465, 0.9145], ["O", 0.8421, 0.4127, 0.5611], ["Dy", 0.0289, 0.5429, 0.5677], ["Al", 0.6826, 0.3698, 0.791], ["O", 0.7701, 0.9677, 0.5576], ["O", 0.5941, 0.1305, 0.5684], ["Al", 0.6597, 0.8643, 0.8448], ["O", 0.5934, 0.3233, 0.4977], ["O", 0.6359, 0.7283, 0.7001], ["O", 0.9353, 0.3831, 0.9691], ["O", 0.7223, 0.0659, 0.7502], ["Al", 0.4477, 0.2913, 0.5055], ["Al", 0.3915, 0.7635, 0.8595], ["O", 0.5091, 0.939, 0.7325], ["O", 0.8491, 0.017, 0.9509], ["O", 0.3456, 0.3735, 0.4793], ["Dy", 0.329, 0.2907, 0.8923], ["O", 0.9925, 0.4438, 0.7816], ["Dy", 0.8671, 0.1974, 0.7339], ["Al", 0.9893, 0.3757, 0.9169], ["Dy", 0.9307, 0.0846, 0.5692], ["Dy", 0.3622, 0.1838, 0.687], ["O", 0.7664, 0.5598, 0.9427], ["O", 0.4002, 0.1467, 0.5051], ["O", 0.3407, 0.1521, 0.7546], ["O", 0.5069, 0.7146, 0.9522], ["O", 0.677, 0.4582, 0.8343], ["O", 0.0061, 0.2394, 0.5439], ["O", 0.4335, 0.7293, 0.7469], ["Al", 0.5071, 0.8041, 0.7075], ["O", 0.856, 0.3749, 0.4786], ["O", 0.6372, 0.0712, 0.4825], ["O", 0.5224, 0.6809, 0.6069], ["Dy", 0.2941, 0.5967, 0.7851], ["Al", 0.1167, 0.0034, 0.7072], ["Dy", 0.8752, 0.3341, 0.6359], ["O", 0.7657, 0.229, 0.6796], ["O", 0.5503, 0.1659, 0.7002], ["Dy", 0.8333, 0.6983, 0.9036], ["Dy", 0.1104, 0.5656, 0.6657], ["O", 0.19, 0.5418, 0.7292], ["O", 0.2985, 0.7711, 0.818], ["O", 0.4726, 0.5897, 0.5096], ["Al", 0.9641, 0.9343, 0.931], ["O", 0.3299, 0.0176, 0.8198], ["O", 0.2998, 0.5231, 0.6591], ["Dy", 0.2016, 0.5571, 0.903], ["O", 0.1816, 0.7396, 0.6763], ["Al", 0.8228, 0.7414, 0.791], ["O", 0.1052, 0.702, 0.7928], ["Al", 0.6892, 0.0743, 0.5323], ["Dy", 0.414, 0.4067, 0.6215], ["Dy", 0.0862, 0.1421, 0.9142], ["O", 0.4539, 0.2459, 0.9431], ["O", 0.9622, 0.644, 0.6976], ["O", 0.1068, 0.6869, 0.8744], ["O", 0.3494, 0.9164, 0.48], ["O", 0.5177, 0.835, 0.8543], ["Dy", 0.0049, 0.7769, 0.5071], ["O", 0.7889, 0.1912, 0.5216], ["Dy", 0.6256, 0.3494, 0.6972], ["Al", 0.4587, 0.5922, 0.9275], ["O", 0.9629, 0.9121, 0.5926], ["Al", 0.5075, 0.5955, 0.5619], ["O", 0.9294, 0.4868, 0.8872], ["O", 0.6309, 0.2319, 0.8031], ["O", 0.1392, 0.9217, 0.8458], ["Al", 0.347, 0.9454, 0.6467], ["O", 0.8822, 0.7081, 0.8383], ["O", 0.4485, 0.3248, 0.5585], ["O", 0.4294, 0.3674, 0.6901], ["Al", 0.531, 0.4953, 0.8501], ["O", 0.1886, 0.4966, 0.8301], ["O", 0.1407, 0.1351, 0.4618], ["O", 0.0375, 0.2126, 0.634], ["O", 0.9618, 0.5821, 0.5026], ["O", 0.2561, 0.1151, 0.8912], ["Al", 0.8884, 0.3077, 0.5252], ["O", 0.7862, 0.6137, 0.7662], ["O", 0.2218, 0.1234, 0.564], ["O", 0.103, 0.9704, 0.9436], ["Al", 0.6114, 0.0386, 0.7174], ["Dy", 0.444, 0.2967, 0.7891], ["O", 0.0453, 0.132, 0.7148], ["O", 0.0294, 0.4438, 0.6216], ["Dy", 0.0056, 0.566, 0.8298], ["Dy", 0.9975, 0.0148, 0.8141], ["O", 0.186, 0.6908, 0.4971], ["Dy", 0.5129, 0.8911, 0.9212], ["Dy", 0.7788, 0.5699, 0.5236], ["O", 0.7881, 0.7845, 0.6299], ["O", 0.8584, 0.725, 0.5514], ["Dy", 0.0711, 0.7622, 0.7317], ["Al", 0.1519, 0.777, 0.8362], ["O", 0.4743, 0.5966, 0.8171], ["Dy", 0.2892, 0.5328, 0.5148], ["O", 0.8027, 0.1919, 0.6007]]}, "structure_after_r2scan": {"lattice_angstrom": [[11.81, 0.0, 0.0], [0.0, 11.81, 0.0], [0.0, 0.0, 32.991]], "sites_fractional": [["In", 0.9904, 0.9884, 0.449], ["In", 0.2445, 0.2468, 0.4396], ["In", 0.9646, 0.4736, 0.4472], ["In", 0.2641, 0.7592, 0.4498], ["In", 0.4788, 0.003, 0.4561], ["In", 0.7161, 0.2204, 0.4563], ["In", 0.5333, 0.5239, 0.4515], ["In", 0.7564, 0.7491, 0.4379], ["P", 0.1156, 0.3812, 0.4034], ["P", 0.3821, 0.1242, 0.4004], ["P", 0.1262, 0.8709, 0.4038], ["P", 0.3807, 0.6224, 0.4068], ["P", 0.6255, 0.3715, 0.4055], ["P", 0.8622, 0.1196, 0.408], ["P", 0.611, 0.8757, 0.4055], ["P", 0.8771, 0.6138, 0.3974], ["In", 0.9918, 0.2432, 0.3604], ["In", 0.2495, 0.9985, 0.359], ["In", 0.0028, 0.749, 0.3579], ["In", 0.2508, 0.5032, 0.3594], ["In", 0.5032, 0.2538, 0.3578], ["In", 0.7433, 0.995, 0.3601], ["In", 0.4991, 0.7492, 0.3585], ["In", 0.7436, 0.492, 0.3571], ["P", 0.125, 0.125, 0.3132], ["P", 0.375, 0.375, 0.3132], ["P", 0.125, 0.625, 0.3132], ["P", 0.375, 0.875, 0.3132], ["P", 0.625, 0.125, 0.3132], ["P", 0.875, 0.375, 0.3132], ["P", 0.625, 0.625, 0.3132], ["P", 0.875, 0.875, 0.3132], ["In", 0.0, 0.0, 0.2685], ["In", 0.25, 0.25, 0.2685], ["In", 0.0, 0.5, 0.2685], ["In", 0.25, 0.75, 0.2685], ["In", 0.5, 0.0, 0.2685], ["In", 0.75, 0.25, 0.2685], ["In", 0.5, 0.5, 0.2685], ["In", 0.75, 0.75, 0.2685], ["P", 0.125, 0.375, 0.2237], ["P", 0.375, 0.125, 0.2237], ["P", 0.125, 0.875, 0.2237], ["P", 0.375, 0.625, 0.2237], ["P", 0.625, 0.375, 0.2237], ["P", 0.875, 0.125, 0.2237], ["P", 0.625, 0.875, 0.2237], ["P", 0.875, 0.625, 0.2237], ["In", 0.0, 0.25, 0.179], ["In", 0.25, 0.0, 0.179], ["In", 0.0, 0.75, 0.179], ["In", 0.25, 0.5, 0.179], ["In", 0.5, 0.25, 0.179], ["In", 0.75, 0.0, 0.179], ["In", 0.5, 0.75, 0.179], ["In", 0.75, 0.5, 0.179], ["P", 0.125, 0.125, 0.1342], ["P", 0.375, 0.375, 0.1342], ["P", 0.125, 0.625, 0.1342], ["P", 0.375, 0.875, 0.1342], ["P", 0.625, 0.125, 0.1342], ["P", 0.875, 0.375, 0.1342], ["P", 0.625, 0.625, 0.1342], ["P", 0.875, 0.875, 0.1342], ["In", 0.998, 0.9993, 0.0885], ["In", 0.2576, 0.243, 0.0906], ["In", 0.0007, 0.5008, 0.0902], ["In", 0.2413, 0.7583, 0.0915], ["In", 0.4963, 0.0044, 0.0873], ["In", 0.7449, 0.2542, 0.0878], ["In", 0.5109, 0.4933, 0.0891], ["In", 0.7506, 0.7492, 0.0876], ["P", 0.1405, 0.3808, 0.0495], ["P", 0.3555, 0.1132, 0.0408], ["P", 0.1165, 0.8685, 0.0422], ["P", 0.3775, 0.6314, 0.0534], ["P", 0.6268, 0.3767, 0.0361], ["P", 0.8784, 0.1327, 0.044], ["P", 0.6274, 0.8792, 0.0424], ["P", 0.8805, 0.6204, 0.0416], ["In", 0.0254, 0.2522, 0.0064], ["In", 0.2164, 0.9884, 0.9878], ["In", 0.0262, 0.719, 0.9953], ["In", 0.261, 0.5128, 0.0078], ["In", 0.4818, 0.2398, 0.9989], ["In", 0.7381, 0.0237, 0.0], ["In", 0.4666, 0.7714, 0.0078], ["In", 0.7999, 0.4721, 0.9943], ["O", 0.9634, 0.2959, 0.6949], ["Dy", 0.5914, 0.5858, 0.7637], ["O", 0.0408, 0.9497, 0.51], ["O", 0.4114, 0.7862, 0.664], ["Al", 0.702, 0.0645, 0.7948], ["Al", 0.2397, 0.0901, 0.7919], ["O", 0.7688, 0.3036, 0.7479], ["O", 0.231, 0.9742, 0.6695], ["Al", 0.0705, 0.2012, 0.6782], ["Dy", 0.3988, 0.1141, 0.5739], ["O", 0.1, 0.6234, 0.601], ["O", 0.9269, 0.2444, 0.9036], ["O", 0.8468, 0.0958, 0.8006], ["O", 0.4412, 0.3286, 0.8452], ["Dy", 0.0943, 0.7949, 0.6255], ["O", 0.3104, 0.2254, 0.6188], ["O", 0.5695, 0.393, 0.7583], ["Dy", 0.6506, 0.2875, 0.5619], ["O", 0.1318, 0.1515, 0.9719], ["O", 0.6815, 0.6109, 0.4697], ["O", 0.9387, 0.9736, 0.8806], ["O", 0.4305, 0.0149, 0.6302], ["Dy", 0.6816, 0.5953, 0.6375], ["Al", 0.239, 0.9494, 0.8622], ["Dy", 0.6518, 0.085, 0.6313], ["O", 0.0921, 0.0963, 0.7916], ["Dy", 0.8076, 0.8109, 0.6914], ["O", 0.1997, 0.2613, 0.6948], ["Dy", 0.1452, 0.2503, 0.5832], ["O", 0.3298, 0.3803, 0.7543], ["O", 0.6837, 0.9342, 0.6717], ["Al", 0.2916, 0.3871, 0.7015], ["O", 0.6801, 0.1918, 0.8991], ["Dy", 0.7561, 0.3598, 0.8947], ["Dy", 0.1429, 0.3201, 0.7724], ["O", 0.1454, 0.6071, 0.9724], ["Dy", 0.3265, 0.6486, 0.6271], ["O", 0.8906, 0.7914, 0.7566], ["O", 0.7455, 0.4352, 0.6665], ["O", 0.3719, 0.608, 0.8907], ["O", 0.3605, 0.5191, 0.5751], ["O", 0.1687, 0.8788, 0.7434], ["O", 0.6742, 0.7327, 0.798], ["Dy", 0.3436, 0.8633, 0.7659], ["O", 0.3672, 0.8916, 0.977], ["Dy", 0.2166, 0.0173, 0.5024], ["O", 0.6358, 0.4872, 0.5655], ["O", 0.8934, 0.8272, 0.4657], ["O", 0.7371, 0.8052, 0.8832], ["O", 0.5609, 0.4747, 0.9012], ["O", 0.3018, 0.8499, 0.8911], ["O", 0.6179, 0.1383, 0.9787], ["O", 0.1481, 0.3651, 0.9083], ["Dy", 0.8773, 0.4501, 0.7264], ["O", 0.9376, 0.7507, 0.9403], ["O", 0.3582, 0.4814, 0.9561], ["Al", 0.5654, 0.1392, 0.9277], ["O", 0.2668, 0.8199, 0.6048], ["O", 0.1582, 0.4066, 0.5435], ["Dy", 0.7462, 0.0115, 0.8893], ["Al", 0.8232, 0.8087, 0.5802], ["O", 0.2692, 0.2201, 0.8156], ["O", 0.5867, 0.2741, 0.6255], ["O", 0.0025, 0.8625, 0.6823], ["O", 0.6674, 0.9612, 0.8296], ["O", 0.569, 0.9966, 0.9135], ["O", 0.8408, 0.3791, 0.5601], ["Dy", 0.0182, 0.4971, 0.5647], ["Al", 0.6744, 0.3224, 0.7879], ["O", 0.7695, 0.9386, 0.5578], ["O", 0.5915, 0.0965, 0.5648], ["Al", 0.6479, 0.8165, 0.8406], ["O", 0.5921, 0.2959, 0.4957], ["O", 0.634, 0.6868, 0.6964], ["O", 0.949, 0.3805, 0.9699], ["O", 0.7178, 0.0193, 0.7446], ["Al", 0.4458, 0.2694, 0.5033], ["Al", 0.4178, 0.6744, 0.8466], ["O", 0.5048, 0.894, 0.7297], ["O", 0.828, 0.972, 0.9494], ["O", 0.3458, 0.3568, 0.4783], ["Dy", 0.3031, 0.2583, 0.8828], ["O", 0.9803, 0.4009, 0.7789], ["Dy", 0.8629, 0.1509, 0.7315], ["Al", 0.9981, 0.3684, 0.9178], ["Dy", 0.94, 0.0502, 0.569], ["Dy", 0.3572, 0.1368, 0.6812], ["O", 0.7619, 0.5127, 0.9363], ["O", 0.3947, 0.1262, 0.5016], ["O", 0.3297, 0.104, 0.7487], ["O", 0.5073, 0.6878, 0.953], ["O", 0.6756, 0.3989, 0.8342], ["O", 0.0037, 0.2062, 0.5412], ["O", 0.4316, 0.6799, 0.7422], ["Al", 0.503, 0.7606, 0.7037], ["O", 0.8548, 0.3561, 0.4783], ["O", 0.6366, 0.0431, 0.4805], ["O", 0.5169, 0.6235, 0.6107], ["Dy", 0.2799, 0.5527, 0.7753], ["Al", 0.1122, 0.9572, 0.7022], ["Dy", 0.8679, 0.2927, 0.6333], ["O", 0.7629, 0.1815, 0.6764], ["O", 0.5447, 0.12, 0.6949], ["Dy", 0.8365, 0.6515, 0.8981], ["Dy", 0.0997, 0.5186, 0.6625], ["O", 0.1706, 0.4789, 0.7245], ["O", 0.307, 0.7213, 0.8144], ["O", 0.4672, 0.566, 0.5092], ["Al", 0.9464, 0.8961, 0.9294], ["O", 0.3123, 0.9782, 0.8159], ["O", 0.2923, 0.4767, 0.6562], ["Dy", 0.2072, 0.5485, 0.9139], ["O", 0.1748, 0.6896, 0.6741], ["Al", 0.816, 0.6926, 0.7878], ["O", 0.1127, 0.6589, 0.7878], ["Al", 0.6916, 0.0441, 0.5299], ["Dy", 0.4165, 0.369, 0.6188], ["Dy", 0.0544, 0.1088, 0.9133], ["O", 0.4374, 0.2152, 0.9337], ["O", 0.9531, 0.5986, 0.6937], ["O", 0.1169, 0.6408, 0.8696], ["O", 0.3468, 0.8964, 0.4771], ["O", 0.5118, 0.7821, 0.856], ["Dy", 0.9967, 0.7588, 0.5129], ["O", 0.7848, 0.1652, 0.5184], ["Dy", 0.6221, 0.3007, 0.6942], ["Al", 0.4666, 0.558, 0.93], ["O", 0.9668, 0.8567, 0.5813], ["Al", 0.503, 0.5567, 0.5613], ["O", 0.9309, 0.4685, 0.8856], ["O", 0.614, 0.1859, 0.7948], ["O", 0.1227, 0.8745, 0.8386], ["Al", 0.3393, 0.9013, 0.6411], ["O", 0.8845, 0.6578, 0.8328], ["O", 0.4507, 0.2942, 0.5565], ["O", 0.426, 0.3196, 0.6857], ["Al", 0.5331, 0.4418, 0.8509], ["O", 0.1879, 0.4481, 0.8169], ["O", 0.1364, 0.1206, 0.4589], ["O", 0.0304, 0.162, 0.6278], ["O", 0.9586, 0.5605, 0.5025], ["O", 0.2152, 0.0875, 0.8828], ["Al", 0.8868, 0.2766, 0.5229], ["O", 0.7773, 0.5696, 0.7606], ["O", 0.2188, 0.0895, 0.5609], ["O", 0.0772, 0.9444, 0.9462], ["Al", 0.6049, 0.9936, 0.7125], ["Dy", 0.4317, 0.2532, 0.7835], ["O", 0.0365, 0.0832, 0.7088], ["O", 0.0295, 0.3917, 0.6182], ["Dy", 0.0157, 0.5209, 0.8277], ["Dy", 0.9789, 0.9682, 0.8119], ["O", 0.1785, 0.6737, 0.4969], ["Dy", 0.4591, 0.8498, 0.9185], ["Dy", 0.7715, 0.5361, 0.5191], ["O", 0.7882, 0.747, 0.6279], ["O", 0.8337, 0.6913, 0.5477], ["Dy", 0.0595, 0.7201, 0.7284], ["Al", 0.1616, 0.7334, 0.8324], ["O", 0.4814, 0.558, 0.8196], ["Dy", 0.2814, 0.5123, 0.5133], ["O", 0.8001, 0.1537, 0.5968]]}, "definitions": "The barrier for holes is the channel's valence edge less the insulator's, and that for electrons is the insulator's conduction edge less the channel's. By our own rule, the glass's valence edge passes over one filled level for every 20 anions, which in oxides usually puts it 0.2 to 0.7 eV under the highest, and with nitrogen can put it further. Its conduction edge passes over up to as many empty levels that are spread over fewer than ten atoms.", "run_times": ["r²SCAN and HSE06 on the channel's crystal in our DFT code (8 atoms): 28 s on 16 vCPUs (AMD EPYC).", "melt, quench and vibrations of the glass with PET-MAD, 6 runs (105 atoms): 849 to 992 s each on 4 vCPUs (Intel Xeon).", "r²SCAN relaxation of the glass in our DFT code, 6 runs (105 atoms): 105 to 225 s each on 16 vCPUs (AMD EPYC).", "levels of the glass in our DFT code, once with HSE06 and twice with dielectric-dependent PBE0, 6 runs (105 atoms): 198 to 584 s each on 16 vCPUs (AMD EPYC, Intel Xeon).", "melt and quench of the insulator on the channel with PET-MAD, 10 runs (250 atoms): 512 to 3,224 s each on 16 vCPUs (AMD EPYC, Intel Xeon).", "r²SCAN relaxation of the stack in our DFT code, 10 runs (250 atoms): 255 to 796 s each on 16 vCPUs (AMD EPYC, Intel Xeon)."]}